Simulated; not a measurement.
{"formula": "Rb6Br5", "space_group": "C2/m", "property": "orbital make-up of the electronic states", "method": {"name": "r²SCAN+rVV10, with Löwdin's projections of the states", "program": "our DFT code", "known_error": "In our tests on 61 crystals, our DFT code and VASP agreed within 0.05 eV on a centre and 1 point on a share nine times in ten, but another choice of orbitals often changes a share by 10 to 60% of itself, and typically moves a centre by 0.1 eV, or by 0.3 for an early metal's d and 0.7 for a metal's p."}, "notes": ["Our DFT code projects the states on free atoms' orbitals, made orthogonal by Löwdin's method, and our own script averages over energy, so counts and shares are approximate.", "A shell's centre is the mean energy of the middle 80% of its filled states, over all its element's atoms, and its marks are the means around their 10% and 90% points. Its count includes its share of the bonds, so a formally empty shell has one too.", "Energies are from the Fermi level, and states are counted down to −17 eV. A shell may have gaps between its marks, so its centre is a mean and needn't be a level. Weight in a distant band can pull a mark far out, and the centre too.", "Densities of states are of both spins, and are converged to about 5%, except beside narrow peaks and in dips. Those at the Fermi level are averaged over about 0.1 eV, so beside a steep edge they take in its tail.", "The empty d shell of Rb isn't projected on, though those of Ca, Sr and Ba are. So the other atoms' figures take in part of that weight, and can read up to about a fifth higher than they would beside one of those three.", "These states are calculated without spin–orbit coupling, which would split Br 4p and Rb 4p.", "The remaining notes are on the crystal's structure and ground state.", "Without a U, r²SCAN+rVV10 can turn an insulating oxide or halide with moments into a metal.", "r²SCAN+rVV10 can give a metal moments that are too large, or that the real one lacks, and can choose the wrong order."], "caution": "Some of these results are doubtful; see the notes after them.", "values": {"filled_shells": {"Rb 4p": {"electrons_per_atom": 6.0, "centre_eV": -13.07, "lower_mark_eV": -13.1, "upper_mark_eV": -13.0}, "Br 4p": {"electrons_per_atom": 5.8, "centre_eV": -4.68, "lower_mark_eV": -5.0, "upper_mark_eV": -4.5}}, "states_at_the_fermi_level_per_eV_per_atom": 0.04, "mean_states_per_eV_per_atom_in_ranges_from_the_fermi_level": {"−1.5 to 0 eV": 0.061, "−0.3 to 0 eV": 0.25, "0 to 0.3 eV": 0.019, "0 to 1.5 eV": 0.088}, "shares_at_the_fermi_level_percent": {"Br 4p": 6, "the rest": 94}, "states_at_the_fermi_level_per_eV_per_atom_of_its_element": {"Br 4p": 0.005}}, "structure": {"cell": {"a": 8.408, "b": 14.56, "c": 8.407, "beta": 109.51}, "sites": [["Rb", "4i", 0.2506, 0, 0.7507], ["Rb", "8j", 0.2507, 0.1663, 0.2508], ["Br", "2a", 0, 0, 0], ["Br", "4g", 0, 0.3321, 0], ["Br", "4h", 0, 0.1664, 0.5]], "relaxed_in": "r²SCAN+rVV10", "starting_structure": "a calculated one from the Alexandria database"}, "ground_state": {"method": "r²SCAN+rVV10", "program": "our DFT code", "energy_above_hull_meV_per_atom": 33, "magnetic_order": "ferromagnetic"}, "notes_on_the_results": {"notes": ["Within 1.5 eV of the Fermi level the density of states, per eV and atom and averaged over about 0.1 eV, is highest (0.36) at the upper end of that range. Unaveraged, it is under 0.002, as in a gap or a very light band, from about −4.38 to −0.67 eV.", "The rest of the states lies in shells that aren't named, such as most elements' outer s, or in no orbital, as between the atoms. At the Fermi level it is so large that the named shells are a poor description. Most metals' empty p shells aren't projected on, so their neighbours' counts and shares take in part of that weight."]}, "run_times": {"this_property": ["Our DFT code, r²SCAN+rVV10 single point with density of states (11 atoms, 5×5×5 k-mesh, 900-point k-mesh for the density of states, spin-polarised): 3.0 min on 16 vCPUs (Intel Xeon)."]}}